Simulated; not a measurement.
{"formula": "CaFeGe2O6", "space_group": "C2/c", "property": "band gap and magnetic moments under pressure", "method": {"name": "r²SCAN+U (U = 2.5 eV on Fe), from cells of slightly less and more volume with the shape and atoms relaxed, at 0 K", "program": "dft", "known_error": "In our tests of r²SCAN on nine mostly stiff crystals without moments, the gap's dE/d ln V was on average 1.0 eV from the measured one and its dE/dP 7 meV per GPa, though a soft crystal's error per GPa can be many times that, and those tests say nothing of a magnet's slopes."}, "notes": ["The remaining notes are on the crystal's structure and ground state.", "In our tests on oxides, the gap in r²SCAN with a U missed measured ones by 0.5 eV on average, and was about as often too wide as too narrow.", "r²SCAN+U can choose the wrong magnetic order, or give one to a crystal that really has none."], "structure": {"cell": {"a": 10.187, "b": 9.056, "c": 5.434, "beta": 103.83}, "sites": [["Ca", "4e", 0, 0.1948, 0.25], ["Fe", "4e", 0, 0.588, 0.25], ["Ge", "8f", 0.2139, 0.0985, 0.7714], ["O", "8f", 0.1117, 0.4053, 0.142], ["O", "8f", 0.1323, 0.258, 0.652], ["O", "8f", 0.1427, 0.0332, 0.0233]], "relaxed_in": "r²SCAN+U (U = 2.5 eV on Fe)", "starting_structure": "a calculated one from the Materials Project"}, "values": {"gap_slope_with_pressure_meV_per_GPa": -10.0, "gap_slope_with_log_volume_eV": 1.06, "least_direct_gap_slope_with_log_volume_eV": 1.04, "log_moment_slope_with_log_volume": 0.02, "hydrostatic_bulk_modulus_GPa": 106}, "ground_state": {"method": "r²SCAN+U", "program": "dft", "energy_above_hull_meV_per_atom": 6, "band_gap_eV": 1.48, "magnetic_order": "antiferromagnetic"}, "notes_on_the_results": {"notes": ["With 2% less and more volume (steps of 0.02 in ln V), and the shape and atoms relaxed, in the same magnetic order, the pressure changes by +2.20 and −2.03 GPa, which is a bulk modulus of 106 GPa. Each 1% of volume changes a by 0.23%, b by 0.51% and c by 0.31%, and the angles too.", "The r²SCAN+U gap changes by −19 meV when squeezed and by +23 meV when stretched, so dE/d ln V is 1.06 eV and dE/dP is −10.0 meV per GPa.", "The gap stays direct, so the least direct gap has nearly the same slope.", "The integral of the spin density's size, which is 0.40 μB per atom, changes by −0.04% when squeezed and by +0.04% when stretched, so d ln m/d ln V is 0.02."]}, "run_times": {"this_property": ["r²SCAN+U relaxation in a fixed cell, 7 runs (40 atoms, 84 k-points, spin-polarised): from 43 s (2 steps) to 1.7 min (5 steps) on 16 vCPUs (AMD EPYC), summing to 8.9 min.", "r²SCAN+U single point with band energies, 3 runs (40 atoms, 84 k-points, bands at 57 k-points, spin-polarised): 63 to 72 s each on 16 vCPUs (AMD EPYC), summing to 3.4 min.", "Together these used 3.3 vCPU-hours."]}}